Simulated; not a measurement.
{"formula": "Mg4AuSn2", "space_group": "Cmmm", "property": "Mössbauer parameters", "of": {"nucleus": "197Au"}, "method": {"name": "r²SCAN", "program": "dft", "known_error": "Those of linear gold(I) were 11 to 38% too small, and those of square-planar gold(III) up to 1.9 mm/s off, most of all where the measured one is near zero."}, "notes": ["Spin–orbit coupling is left out, which can move the gradients at and beside Au and Sn. In our tests it moved some heavy elements' by next to nothing, and Bi's in Bi₂Se₃ by over half.", "The line was fitted to shifts from −1.47 to +2.45 mm/s, so one outside that range may be further off."], "structure": {"cell": {"a": 8.168, "b": 8.445, "c": 4.579}, "sites": [["Mg", "4e", 0.25, 0.25, 0], ["Mg", "4h", 0.1918, 0, 0.5], ["Au", "2a", 0, 0, 0], ["Sn", "4j", 0, 0.3145, 0.5]], "relaxed_in": "r²SCAN", "starting_structure": "a calculated one from the Alexandria database"}, "values": {"sites": {"Au": {"isomer_shift_mm_per_s": null, "quadrupole_splitting_mm_per_s": -1.95, "Vzz_1e21_V_per_m2": -17.4, "asymmetry": 0.58, "Vzz_axis": "along a"}}}, "ground_state": {"method": "r²SCAN", "program": "dft", "energy_above_hull_meV_per_atom": 142, "magnetic_order": "none"}, "notes_on_the_results": {"notes": ["The parameters are for atoms at rest. Velocities are for the γ ray of 77.3 keV. The splitting has the sign of eQVzz, for the ground level's tabulated quadrupole moment Q of +547 mb (Stone, IAEA, INDC(NDS)-0833, 2021).", "At Au the isomer shift comes out as +5.16 mm/s.", "By Löwdin's projections in the DFT code, Au's d orbitals hold 9.79 electrons, and dxy + dx²−y² − (dxz + dyz)/2 − dz² is +0.01, with z along the axis of Vzz. These counts move charge from anions to cations, so they compare only between sites with like neighbours, and to about 0.03 electron. A positive imbalance makes Vzz more positive, but uneven p orbitals, which aren't counted, often outweigh it.", "The isomer shift is against a source in Pt, from the density at the nucleus by a straight line that is fitted to the measured shifts of 12 sites. It misses those by nearly a fifth of their range, so the shift isn't given as a value."]}, "run_times": {"this_property": ["r²SCAN single point with electric field gradients (7 atoms, 2,400 k-points): 90 s on 4 vCPUs (Intel Xeon).", "r²SCAN single point with electric field gradients on a coarser k-mesh as a check (7 atoms, 1,152 k-points): 40 s on 4 vCPUs (Intel Xeon).", "r²SCAN single point (7 atoms, 600 k-points): 41 s on 4 vCPUs (Intel Xeon).", "Together these used 11 vCPU-minutes."]}}